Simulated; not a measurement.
{"formula": "La6CO3N2", "space_group": "C2/m", "property": "optical response and colour of a metal", "method": {"name": "r²SCAN", "program": "dft", "known_error": "In our tests on 21 metals, its reflectance near 633 nm missed the measured one by 4 percentage points in the median, but by 19 to 28 in copper, TiN and AuAl₂, and in an earlier test by 38 in VN."}, "notes": ["The spectrum is that of independent particles, without local fields or spin–orbit coupling. The free electrons' damping isn't calculated, but taken as 0.1 eV. The transitions between bands are smeared by 0.1 eV, and their lifetimes, which would smooth peaks and dips, are left out.", "A reflectance is a flat surface's at normal incidence, and the colour is that of its mirror reflection in daylight. They and ε are means over polarisations. The film is free-standing and has that mean ε, and the sunlight is AM1.5G. The sphere is far smaller than the wavelength, and a value for a range is a mean over photon energy. The dip is the lowest clear local minimum from 390 to 750 nm, and its place is only rough.", "r²SCAN misplaces the f levels of La, so the transitions from or to them are unreliable.", "The lowest plasmon is taken as the first energy at which ε₁ rises through zero with an ε₂ under 2, or under 5 if that zero is sharp. The strongest peak of energy loss can lie far higher. Over 8 eV ε₁ often grazes zero, so the plasmon can be many eV wide, and another zero could have counted. Its energy hasn't been tested against measurement."], "values": {"unscreened_plasma_energy_of_free_electrons_eV": 4.15, "polarisation_of_plasmon_and_onset": "none, as they are those of the mean ε", "lowest_plasmon_eV": 11.86, "interband_onset_eV": null, "reflectance_percent": {"450 nm": 16, "550 nm": 12, "633 nm": 13, "650 nm": 15}, "permittivity_at_633_nm": {"ε1": 1.4, "ε2": 2.4}, "dip_in_reflectance": {"wavelength_nm": 530, "reflectance_percent": 12}, "interband_ε2": {"0.5 eV": 2.8, "0.75 eV": 0.88, "1 eV": 0.69, "1.25 eV": 1.4, "1.5 eV": 2.5, "2 eV": 2.2, "3 eV": 2.6, "5 eV": 3.3}, "colour_CIELAB": {"L*": 42, "a*": 5, "b*": -7, "C*": 9}, "sunlight_absorbed_by_an_opaque_piece_percent": 61, "daylight_through_a_10_nm_film_percent": 79, "width_of_hyperbolic_range_eV": 0.0, "absorption_of_a_small_sphere_in_water_um2_per_um3": {"400 to 700 nm": 13, "700 to 1350 nm": 27}, "mean_interband_ε2_from_800_to_2500_nm": 1.4}, "structure": {"cell": {"a": 16.209, "b": 3.732, "c": 7.429, "beta": 103.05}, "sites": [["La", "4i", 0.1658, 0, 0.0855], ["La", "4i", 0.168, 0, 0.5799], ["La", "4i", 0.4991, 0, 0.7505], ["C", "2a", 0, 0, 0], ["O", "2c", 0, 0, 0.5], ["O", "4i", 0.3343, 0, 0.1705], ["N", "4i", 0.3296, 0, 0.6612]], "relaxed_in": "r²SCAN", "starting_structure": "a calculated one from the Alexandria database"}, "ground_state": {"method": "r²SCAN", "program": "dft", "energy_above_hull_meV_per_atom": 12, "magnetic_order": "none"}, "notes_on_the_results": {"notes": ["The mean ε₁ first rises through zero at 1.68 eV, but with an ε₂ of 2.9 that is too damped to count as a plasmon. With such a loss a zero counts only if its width is under a fifth of its energy, and this one's width is 1.15 eV. The lowest zero that is sharp, or has little loss, is the plasmon at 11.86 eV.", "Up to 8 eV, the mean ε₂ of the transitions between bands has local peaks of 2.6 at 1.6 eV, 3.7 at 3.9 eV and 6.2 at 5.6 eV. It is already over 1 at 0.3 eV, the lowest energy that is looked at, so no onset is given. But it falls under 1 higher up. Counting only energies below 5 eV, it stays there longest from 0.71 eV, and that stretch ends at 1.14 eV. A clear window, in which it stays under 1 just above the plasmon, is looked for only where the plasmon lies under 5 eV.", "Between 0.5 and 5 eV, a small sphere of it in water absorbs with its most prominent peak at 1.28 eV, where its cross-section for each volume is 59 μm² per μm³ and ε is −3.8 + 2.1i for the polarisation that absorbs most. The sphere's plasmon needs ε₁ near −3.5 and a small ε₂.", "From 1.64 eV to 1.71 eV, ε₁ is negative for one polarisation and positive for another. But to count as hyperbolic it has to be larger in size than ε₂ in both, and no such range is 0.05 eV wide. Within that stretch it comes nearest at 1.68 eV, where ε is −0.21 + 2.9i along b and 0.21 + 3.0i at 21° from a."]}, "run_times": {"this_property": ["r²SCAN single point with independent-particle optics (12 atoms, 288 k-points, 144-point k-mesh for the optics, 187 bands, k·p interpolation between the k-points): 84 s on 16 vCPUs (AMD EPYC)."]}}